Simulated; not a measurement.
{"formula": "In3GaO6", "space_group": "Ia-3", "property": "spin–orbit splittings at the band edges", "method": {"name": "r²SCAN with spin–orbit coupling", "program": "dft", "known_error": "In our tests on 11 semiconductors with no atom heavier than tellurium, r²SCAN's split-off energies were typically 5% under the measured ones (in Carrier and Wei, arXiv:cond-mat/0403409), while its gaps are usually too narrow, and its spin splittings have had only one test against measurement (Sakano et al., arXiv:1205.3005)."}, "notes": ["The bands, and so the gap, were made self-consistent with spin–orbit coupling, with no atom moved.", "The crystal has an inversion, which with time reversal keeps every level twofold, so no band's spins are split.", "Coordinates of k are in the reciprocal axes of the conventional cell.", "The remaining notes are on the crystal's structure and ground state.", "The gap of an oxide of Zn, Cd, In or tetravalent Sn in r²SCAN is often half the real one."], "caution": "The crystal's structure or ground state is in some doubt; see the notes after the results.", "values": {"r²SCAN_gap_without_the_coupling_eV": 1.78, "r²SCAN_gap_with_the_coupling_eV": 1.78, "valence_top_at": "near k = (0.33, 0, 0)", "conduction_bottom_at": "Γ", "valence_spin_splitting_meV": 0, "valence_spin_splitting_coefficient_α_eV_Å": 0, "conduction_spin_splitting_meV": 0, "conduction_spin_splitting_coefficient_α_eV_Å": 0}, "structure": {"cell": {"a": 9.935}, "sites": [["In", "24d", 0.2864, 0, 0.25], ["Ga", "8a", 0, 0, 0], ["O", "48e", 0.0868, 0.1331, 0.6291]], "relaxed_in": "r²SCAN", "starting_structure": "an ordered model of a disordered alloy, made by putting other elements into a structure from the Materials Project or the Crystallography Open Database and relaxing it with the learned potential PET-OMat"}, "ground_state": {"method": "r²SCAN", "program": "dft", "energy_above_hull_meV_per_atom": 39, "magnetic_order": "none"}, "notes_on_the_results": {"notes": ["Without the coupling, neither edge is a threefold level that lies clear of the other bands, so no split-off energy is given.", "The remaining notes are on the crystal's structure and ground state.", "Another structure of this formula, one from Alexandria in space group R-3, lies 19 meV per atom below the crystal."]}, "run_times": {"this_property": ["r²SCAN+SOC single point with band energies (40 atoms, 3×3×3 k-mesh, with a search for the band edges over many further k-points): 19 s on 16 vCPUs (AMD EPYC)."]}}